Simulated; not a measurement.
{"material": "Pbcn W₂C(010) on I4/mmm Mn₃Ga(112)", "family": "joints between two conductors", "design": {"substrate": "Mn3Ga", "film": "W2C", "fit": 1}, "method": "One abrupt interface between two stoichiometric slabs in vacuum, at 0 K, with the film strained to the substrate. Indices are on the axes of each space group's standard setting. Each crystal was relaxed beforehand in r²SCAN+rVV10 in VASP. The learned potential PET-MAD ranked its faces and endings, and with D3 chose the arrangement, and but for magnetic metals and some other magnets set the film's thinning and inner displacements and each slab's far face, which DFT holds as they are. r²SCAN+rVV10 in our DFT code (PAW, 480 eV, dipole correction) relaxed up to 6 Å on each side of the interface, and the same atoms of each slab alone, for up to three pairs of endings. The values are those of the pair with the highest work of separation less the cost of its two cuts, which is the potential's less what the bare slabs gain in DFT.", "check_against_measurements": {"summary": "The works were compared with published values for 30 pairs. The 6 pairs of solid elements, whose values rest on estimated surface energies, were 0.27 J/m² off (root mean square), but the 24 of a metal on a carbide, nitride or boride, mostly measured as liquid drops and then raised by 28% (the median by which the solid metals' calculated surface energies exceed their liquids' measured surface tensions), were 1.3 J/m² too high on average, and their differences hardly beat predicting none (1.15 against 1.26 J/m²). The work functions of 41 faces, nearly all of elements, were 0.31 eV off, and 0.11 eV too low on average. Works between other compounds, and the distance, are unchecked. About a fifth of the library was added after this comparison: most of its magnets, ordered alloys and semimetals, every crystal of over 24 atoms, and those with Pr, Nd or a noble gas.", "properties": {"work of separation": {"bar": "missed, with an error in a change of 1.18 J/m², against a bar of 0.45 and 1.44 for predicting no change", "least_change_taken_as_resolved": "1.45 J/m²"}, "contact potential": {"bar": "missed, with an error in a change of 0.41 eV, against a bar of 0.30 and 0.82 for predicting no change", "least_change_taken_as_resolved": "0.45 eV"}}}, "warnings": ["r²SCAN often makes a magnetic metal's moments too large, as it may Mn₃Ga's.", "Nothing tests how far the two crystals would react in time, or whether this interface could be grown. Other faces, endings or oxygen contents can give very different values."], "substrate": {"formula": "Mn3Ga", "space_group": "I4/mmm", "lattice_lengths_A": [3.802, 3.802, 7.279], "face": "(112)", "cells_in_the_ending": 1, "outer_planes_before_relaxing": "Mn₃Ga, Mn₃Ga at 2.2 Å", "on_the_relaxed_bare_face": "each element's outermost atom lies at a depth of 0.0 Å for Ga and 0.0 Å for Mn", "bare_work_function_eV": 4.65}, "film": {"formula": "W2C", "space_group": "Pbcn", "lattice_lengths_A": [4.705, 6.063, 5.194], "face": "(010)", "cells_in_the_ending": 1, "outer_planes_before_relaxing": "W₂C, W₂C at 1.5 Å", "on_the_relaxed_bare_face": "each element's outermost atom lies at a depth of 0.0 Å for C and 0.3 Å for W", "note": "The lattice lengths are the unstrained crystal's, and the bare levels the strained film's.", "bare_work_function_eV": 4.49}, "fit": "1 cell of W₂C(010) on 1 of Mn₃Ga(112), with [100] along [11-1], in 24.3 Å² and 48 atoms; the film is strained by +3.5% and −3.8% in the plane and +0.7% along its normal", "values": {"work_of_separation_J_per_m2": 4.24, "shortest_distance_across_A": 2.13, "contact_potential_eV": -0.16}, "standard_errors": {}, "definitions": {"work_of_separation_J_per_m2": "The energy to part the interface into two relaxed slabs, with the film still strained.", "shortest_distance_across_A": "The shortest distance between an atom of the substrate and one of the film.", "contact_potential_eV": "The film's work function less the substrate's, on the bare faces that join."}, "search": ["the learned potential PET-MAD, with D3's dispersion, relaxed 32 placings of 2 pairs of endings, and has a work of separation of 5.83 J/m² for this one", "Mn₃Ga ends, before relaxing and in one cell of its face, in Mn₃Ga, Mn₃Ga at 2.2 Å", "W₂C ends, before relaxing and in one cell of its face, in W₂C, W₂C at 1.5 Å", "the potential has no spin, and was given V in place of Mn", "in the search, magnetic Mn₃Ga kept its bulk's structure throughout"], "other_endings": ["in the same DFT with W₂C ending in W₂C, W₂C at 1.6 Å, which ranks 0.41 J/m² behind: contact potential +0.16 eV and work of separation 3.84 J/m², with a bare work function of 4.81 eV for W₂C and C–Mn nearest across (its joined cell's furthest atom, of C, moved 0.19 Å)"], "bonding": "shortest distance across 2.13 Å (C–Mn, the film's atom first); contacts within 1.17 times their covalent radii and 0.7 Å of both atoms' shortest: C–Mn 8.2 per nm² at 2.13–2.15 Å, W–Mn 16.4 per nm² at 2.54–2.81 Å, W–Ga 8.2 per nm² at 2.66–2.67 Å", "magnetism": ["bulk Mn₃Ga is ferrimagnetic, with 3.7 µB on Mn (opposed) and 2.9 µB on Mn and 2.0 µB for each formula unit, which came lowest from 10 collinear starts in VASP's r²SCAN before it was relaxed, by 82 meV for each magnetic atom; longer and non-collinear orders weren't tried, and the real crystal's may differ", "in our DFT code's spheres, which differ from VASP's, its magnetic atoms nearest the interface have 2.8 to 3.7 µB on Mn, against 3.8 µB on Mn at the bare face; inside the slab they have 2.9 to 3.6 µB on Mn", "with spins started as in the bulk, the joined cell has 14.1 µB, and its parts 16.1"], "moments_of_the_structures_atoms_bohr_magnetons": [-3.79, 3.74, 3.74, -0.09, -3.58, 2.88, 2.92, -0.09, -3.6, 2.86, 2.92, -0.09, -3.59, 2.83, 2.86, -0.09, -3.61, 2.8, 3.05, -0.09, -3.71, 2.9, 2.79, -0.06, 0.0, 0.0, -0.0, -0.0, 0.0, 0.0, 0.0, 0.0, -0.0, -0.0, 0.0, 0.0, 0.0, 0.0, -0.0, 0.0, 0.0, 0.0, -0.01, -0.02, -0.01, -0.04, -0.04, -0.04], "structure": {"cell_A": [[4.525, 0.0, 0.0], [0.0, 5.378, 0.0], [0.0, 0.0, 38.4]], "symbols": "Mn Mn Mn Ga Mn Mn Mn Ga Mn Mn Mn Ga Mn Mn Mn Ga Mn Mn Mn Ga Mn Mn Mn Ga W W C C W W W W C C W W W W C C W W W W C C W W", "substrate_atoms": 24, "positions_from_the_learned_potential_A": [[1.06, 2.69, 7.43], [3.32, 1.34, 7.43], [3.32, 4.03, 7.43], [1.06, -0.0, 7.43], [2.66, -0.0, 9.59], [0.4, 4.03, 9.59], [0.4, 1.34, 9.59], [2.66, 2.69, 9.59], [4.26, 2.69, 11.75], [1.99, 1.34, 11.75], [1.99, 4.03, 11.75], [4.26, -0.0, 11.75], [1.33, -0.0, 13.91], [3.59, 4.03, 13.91], [3.59, 1.34, 13.91], [1.33, 2.69, 13.91], [2.93, 2.69, 16.08], [0.66, 1.34, 16.08], [0.66, 4.03, 16.08], [2.93, -0.0, 16.08], [0.0, 0.0, 18.24], [2.26, 4.03, 18.24], [2.26, 1.34, 18.24], [0.0, 2.69, 18.24], [1.22, 1.04, 30.65], [3.39, 4.28, 30.64], [0.05, 2.67, 30.97], [0.05, 5.35, 29.38], [3.35, 1.73, 29.41], [1.27, 3.59, 29.4], [3.48, 4.46, 27.79], [1.14, 0.86, 27.79], [2.31, 2.66, 27.8], [2.31, 5.35, 26.3], [1.15, 3.57, 26.31], [3.48, 1.76, 26.32], [1.23, 0.88, 24.72], [3.4, 4.44, 24.73], [0.05, 2.66, 24.77], [0.05, 5.35, 23.23], [3.39, 1.73, 23.32], [1.23, 3.58, 23.32], [3.47, 4.51, 21.62], [1.15, 0.82, 21.62], [2.32, 2.66, 21.79], [2.31, 5.36, 19.91], [1.11, 3.59, 20.43], [3.51, 1.73, 20.42]], "relaxed_positions_A": [[1.06, 2.69, 7.43], [3.32, 1.34, 7.43], [3.32, 4.03, 7.43], [1.06, 0.0, 7.43], [2.66, 0.0, 9.59], [0.4, 4.03, 9.59], [0.4, 1.34, 9.59], [2.66, 2.69, 9.59], [4.26, 2.69, 11.75], [1.99, 1.34, 11.75], [1.99, 4.03, 11.75], [4.26, 0.0, 11.75], [1.32, -0.0, 13.92], [3.58, 4.04, 13.9], [3.58, 1.34, 13.91], [1.32, 2.68, 13.91], [2.92, 2.69, 16.06], [0.66, 1.32, 16.06], [0.66, 4.04, 16.06], [2.94, 0.0, 16.09], [0.07, -0.01, 18.51], [2.4, 4.04, 18.25], [2.26, 1.35, 18.25], [0.07, 2.67, 18.13], [1.23, 1.05, 30.65], [3.4, 4.3, 30.65], [0.06, 2.68, 30.98], [0.05, 5.36, 29.38], [3.35, 1.75, 29.41], [1.28, 3.6, 29.41], [3.48, 4.48, 27.79], [1.15, 0.87, 27.79], [2.32, 2.67, 27.81], [2.32, 5.37, 26.31], [1.15, 3.58, 26.32], [3.49, 1.77, 26.32], [1.23, 0.88, 24.74], [3.41, 4.47, 24.74], [0.06, 2.68, 24.74], [0.06, 5.37, 23.21], [3.39, 1.74, 23.32], [1.25, 3.61, 23.32], [3.48, 4.52, 21.62], [1.16, 0.85, 21.62], [2.33, 2.68, 21.75], [2.32, 5.37, 19.91], [1.11, 3.59, 20.41], [3.53, 1.78, 20.4]], "largest_force_eV_per_A": 0.046}, "run_times": ["structure search with the learned potential PET-MAD and D3 (48 atoms): 177 s on 16 vCPUs (AMD EPYC).", "r²SCAN+rVV10 relaxation of a slab in our DFT code, 5 runs (24 to 48 atoms): 34 to 409 s each on 16 vCPUs (AMD EPYC, Intel Xeon).", "r²SCAN+rVV10 single point of a slab in our DFT code, 5 runs (24 to 48 atoms): 26 to 374 s each on 16 vCPUs (AMD EPYC, Intel Xeon)."]}